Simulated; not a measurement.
{"formula": "La3BS6", "space_group": "Cmc2_1", "property": "orbital make-up of the electronic states", "method": {"name": "r²SCAN, with Löwdin's projections of the states", "program": "our DFT code", "known_error": "In our tests on 61 crystals, our DFT code and VASP agreed within 0.05 eV on a centre and 1 point on a share nine times in ten, but another choice of orbitals often changes a share by 10 to 60% of itself, and typically moves a centre by 0.1 eV, or by 0.3 for an early metal's d and 0.7 for a metal's p."}, "notes": ["Our DFT code projects the states on free atoms' orbitals, made orthogonal by Löwdin's method, and our own script averages over energy, so counts and shares are approximate.", "A shell's centre is the mean energy of the middle 80% of its filled states, over all its element's atoms, and its marks are the means around their 10% and 90% points. Its count includes its share of the bonds, so a formally empty shell has one too.", "Energies are from the valence-band top, and states are counted down to −12 eV, or −17 for La 5d, B 2p and S 3p. A shell may have gaps between its marks, so its centre is a mean and needn't be a level. Weight in a distant band can pull a mark far out, and the centre too.", "The shares of the highest filled and the lowest empty state are means over any states that are degenerate with them. Those within 0.3 eV can differ, since a flatter band nearby can outweigh that state.", "The rest of the states lies in shells that aren't named, such as most elements' outer s, or in no orbital, as between the atoms. Most metals' empty p shells aren't projected on, so their neighbours' counts and shares take in part of that weight.", "The d shell of La is wide enough to take in part of the neighbours' states, so its weight in the filled states can be too high.", "The f shell of La is empty in the free atom, so its count is mixed in from other states, and its weight in the filled states depends much on the projection.", "r²SCAN puts the empty f levels of La too low, so their share of the lowest empty states can be too high.", "The remaining notes are on the crystal's structure and ground state.", "The gap in r²SCAN is typically 20 to 30% too narrow, by our tests."], "structure": {"cell": {"a": 11.072, "b": 13.703, "c": 6.537}, "sites": [["La", "4a", 0, 0.108, 0], ["La", "8b", 0.1845, 0.3962, 0.0666], ["B", "4a", 0, 0.3071, 0.622], ["S", "4a", 0, 0.2939, 0.3214], ["S", "4a", 0, 0.4431, 0.7262], ["S", "8b", 0.1431, 0.2472, 0.744], ["S", "8b", 0.1597, 0.0192, 0.2869]], "relaxed_in": "r²SCAN", "starting_structure": "a calculated one from the Alexandria database"}, "values": {"filled_shells": {"La 5d": {"electrons_per_atom": 1.7, "centre_eV": null, "lower_mark_eV": null, "upper_mark_eV": -1.0}, "La 4f": {"electrons_per_atom": 0.2, "centre_eV": -1.27, "lower_mark_eV": -4.5, "upper_mark_eV": -0.4}, "B 2p": {"electrons_per_atom": 2.2, "centre_eV": null, "lower_mark_eV": null, "upper_mark_eV": -2.9}, "S 3p": {"electrons_per_atom": 4.6, "centre_eV": -1.99, "lower_mark_eV": -4.5, "upper_mark_eV": -0.6}}, "shares_within_0.3_eV_of_the_valence_band_top_percent": {"S 3p": 83, "La 5d": 8, "La 4f": 6, "the rest": 2}, "shares_within_0.3_eV_of_the_conduction_band_bottom_percent": {"La 5d": 64, "La 4f": 15, "S 3p": 7, "B 2p": 2, "the rest": 13}, "shares_of_the_highest_filled_state_percent": {"S 3p": 87, "La 4f": 7, "La 5d": 5, "the rest": 2}, "shares_of_the_lowest_empty_state_percent": {"La 5d": 72, "La 4f": 9, "S 3p": 6, "B 2p": 1, "the rest": 12}}, "ground_state": {"method": "r²SCAN", "program": "our DFT code", "energy_above_hull_meV_per_atom": 78, "magnetic_order": "none"}, "notes_on_the_results": {"notes": ["Part of La 5d lies far down, among the s bands, which pull its lower mark down to −11.5 eV, and can pull its centre too, which comes out at −3.20 eV, so neither is given as a value.", "Part of B 2p lies far down, among the s bands, which pull its lower mark down to −12.0 eV, and can pull its centre too, which comes out at −6.39 eV, so neither is given as a value."]}, "run_times": {"this_property": ["Our DFT code, r²SCAN single point with density of states (20 atoms, 36 k-points, 441-point k-mesh for the density of states): 71 s on 16 vCPUs (AMD EPYC)."]}}